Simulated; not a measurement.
{"formula": "La2NiIr3Sn4", "space_group": "P-4m2", "property": "Mössbauer parameters", "of": {"nucleus": "193Ir"}, "method": {"name": "r²SCAN", "program": "dft", "known_error": "These runs use the DFT code's usual PAW data, as the ground state did."}, "notes": ["The hyperfine field rests on the calculated magnetic order, leaves out its orbital and dipolar parts, which can be as large, and isn't given as a value. It has hardly been tested at this nucleus, and may be several times off.", "Spin–orbit coupling is left out, which can move the gradients at and beside Ir and Sn. In our tests it moved some heavy elements' by next to nothing, and Bi's in Bi₂Se₃ by over half.", "The gradients are those of the magnetic state, whose order, uneven filling of the orbitals or slight distortion can give a site a gradient or an asymmetry that the structure's symmetry forbids.", "The line was fitted to shifts from −2.26 to +0.26 mm/s, so one outside that range may be further off."], "caution": "Some of these results are doubtful; see the notes after them.", "values": {"sites": {"Ir1": {"isomer_shift_mm_per_s": -0.23, "quadrupole_splitting_mm_per_s": -0.49, "Vzz_1e21_V_per_m2": -3.17, "asymmetry": 0, "Vzz_axis": "along c", "contact_hyperfine_field_T": null}, "Ir2": {"isomer_shift_mm_per_s": 0.32, "quadrupole_splitting_mm_per_s": 0.44, "Vzz_1e21_V_per_m2": 2.59, "asymmetry": 0.8, "Vzz_axis": "at right angles to c", "contact_hyperfine_field_T": null}}, "mean_isomer_shift_mm_per_s": 0.14}, "structure": {"cell": {"a": 4.506, "c": 10.733}, "sites": [["La", "2g", 0, 0.5, 0.2483], ["Ni", "1a", 0, 0, 0], ["Ir", "1b", 0.5, 0.5, 0], ["Ir", "2g", 0, 0.5, 0.633], ["Sn", "1c", 0.5, 0.5, 0.5], ["Sn", "1d", 0, 0, 0.5], ["Sn", "2g", 0, 0.5, 0.8752]], "relaxed_in": "r²SCAN", "starting_structure": "a calculated one from the Alexandria database"}, "ground_state": {"method": "r²SCAN", "program": "dft", "energy_above_hull_meV_per_atom": 29, "magnetic_order": "antiferromagnetic"}, "notes_on_the_results": {"notes": ["The parameters are for atoms at rest. Velocities are for the γ ray of 73 keV. The splitting has the sign of eQVzz, for the ground level's tabulated quadrupole moment Q of +751 mb (Stone, IAEA, INDC(NDS)-0833, 2021). A site's number counts its element's sites in the structure's order.", "At Ir1 the calculation gives a contact hyperfine field of size 46.5 T.", "At Ir2, a coarser mesh of k-points changes the quadrupole splitting by 0.03 mm/s.", "At Ir2 the calculation gives a contact hyperfine field of size 2.4 T.", "By Löwdin's projections in the DFT code, Ir1's d orbitals hold 8.22 electrons, and dxy + dx²−y² − (dxz + dyz)/2 − dz² is −0.14, with z along the axis of Vzz; Ir2's d orbitals hold 8.24 electrons, and dxy + dx²−y² − (dxz + dyz)/2 − dz² is +0.02, with z along the axis of Vzz. These counts move charge from anions to cations, so they compare only between sites with like neighbours, and to about 0.03 electron. A positive imbalance makes Vzz more positive, but uneven p orbitals, which aren't counted, often outweigh it.", "The isomer shift is against Ir metal, from the density at the nucleus by a straight line that is fitted to the measured shifts of 7 sites. So few sites make the known error itself unsure, and five of them are complex ions, which we calculated in salts of our own choice.", "The remaining notes are on the crystal's structure and ground state.", "Only some starts reach its moments, and DFT often gives such a metal moments that the real one lacks, so this one's may not be real."]}, "run_times": {"this_property": ["r²SCAN single point with electric field gradients (20 atoms, 400 k-points, spin-polarised): 3.9 min on 16 vCPUs (Intel Xeon).", "r²SCAN single point with electric field gradients on a coarser k-mesh as a check (20 atoms, 256 k-points, spin-polarised): 2.1 min on 16 vCPUs (Intel Xeon).", "r²SCAN single point (20 atoms, 256 k-points, spin-polarised): 2.1 min on 16 vCPUs (AMD EPYC).", "Together these used 2.2 vCPU-hours."]}}